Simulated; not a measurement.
{"formula": "C4H6CoN14", "space_group": "P-1", "property": "relaxed structure and formation energy", "method": {"name": "r²SCAN+rVV10", "program": "dft", "known_error": "On molecular and organic crystals with hydrogen in our tests, none with a Hubbard U, it put 14 formation energies 0.1 eV per atom below their measured enthalpies, and made volumes 5% too small, on average. Its competing phases and elements may have used any of our builds. Put on one zero, their energies agreed within 0.13 meV per atom in nine of ten, but about one magnetic run in fifty ended in another state."}, "notes": ["The hull is built from a list of measured and predicted phases of these elements, in the same method. Most of those were relaxed by a learned potential and then loosely by DFT, which in a few left the potential's cell as it was.", "In our tests the cohesive energies of 22 transition metals missed by 0.4 eV per atom on average, and a compound carries its elements' errors in proportion.", "The formation energy leaves out zero-point energy, which matters with so much hydrogen.", "An organic compound can lie far above the hull and still keep, since its bonds change only over high barriers.", "The groups are judged by their atoms' distances, and leave out bonds to metals.", "A label such as Co1 counts that element's sites, in the structure's order.", "The formation energy is relative to ferromagnetic fcc Co (lower in r²SCAN+rVV10 than its usual form), graphite, N₂ molecules and H₂ molecules.", "r²SCAN makes azides too stable beside N₂. In our tests without dispersion, 11 metal azides all came out below their measured formation enthalpies (Gray and Waddington, 1956, Proc. R. Soc. Lond. A 235, 106), by 0.5 to 1.1 eV for each N₃ group. So an azide can seem stable though the real one would release energy by giving off N₂.", "Its gap is called direct or indirect in the zone of the magnetic cell, which is twice as large as the crystal's primitive cell and folds its bands.", "Without a U, the gap in r²SCAN+rVV10 of a compound with moments on an open d shell can be several times too narrow.", "r²SCAN+rVV10 can choose the wrong magnetic order, or give one to a crystal that really has none."], "caution": "Some of these results are doubtful; see the notes after them.", "structure": {"cell": {"a": 6.559, "b": 8.867, "c": 9.338, "alpha": 76.11, "beta": 88.14, "gamma": 70.22}, "sites": [["Co", "1a", 0, 0, 0], ["Co", "1f", 0.5, 0, 0.5], ["C", "2i", 0.0121, 0.2311, 0.4286], ["C", "2i", 0.2302, 0.2465, 0.8798], ["C", "2i", 0.3284, 0.5225, 0.6618], ["C", "2i", 0.3891, 0.4772, 0.8261], ["N", "2i", 0.0446, 0.4731, 0.3527], ["N", "2i", 0.0974, 0.6088, 0.6267], ["N", "2i", 0.1135, 0.8897, 0.2203], ["N", "2i", 0.1347, 0.2679, 0.0977], ["N", "2i", 0.1367, 0.1836, 0.9944], ["N", "2i", 0.2189, 0.2126, 0.4418], ["N", "2i", 0.2225, 0.3788, 0.0491], ["N", "2i", 0.2333, 0.3651, 0.3935], ["N", "2i", 0.2634, 0.8897, 0.2853], ["N", "2i", 0.2957, 0.8674, 0.9184], ["N", "2i", 0.2824, 0.3678, 0.9118], ["N", "2i", 0.3167, 0.8821, 0.7909], ["N", "2i", 0.334, 0.8929, 0.6639], ["N", "2i", 0.4167, 0.8817, 0.3525], ["H", "2i", 0.0629, 0.8623, 0.5484], ["H", "2i", 0.2597, 0.2079, 0.7779], ["H", "2i", 0.3421, 0.5859, 0.8713], ["H", "2i", 0.3745, 0.4132, 0.6173], ["H", "2i", 0.4148, 0.6039, 0.6067], ["H", "2i", 0.4351, 0.5838, 0.1571]], "relaxed_in": "r²SCAN+rVV10", "before_relaxation": {"source": "a measured one from the Crystallography Open Database", "space_group": "P-1", "cell": {"a": 6.565, "b": 9.068, "c": 9.647, "alpha": 75.63, "beta": 88.16, "gamma": 70.2}, "sites": [["Co", "1a", 0, 0, 0], ["Co", "1f", 0.5, 0, 0.5], ["C", "2i", 0.0149, 0.236, 0.4178], ["C", "2i", 0.2365, 0.2441, 0.8805], ["C", "2i", 0.3282, 0.5207, 0.6665], ["C", "2i", 0.3911, 0.4728, 0.8251], ["N", "2i", 0.0478, 0.4733, 0.3508], ["N", "2i", 0.0941, 0.608, 0.6326], ["N", "2i", 0.1314, 0.8807, 0.2122], ["N", "2i", 0.1378, 0.2646, 0.0894], ["N", "2i", 0.1423, 0.1807, 0.99], ["N", "2i", 0.2209, 0.2148, 0.4341], ["N", "2i", 0.225, 0.3742, 0.0413], ["N", "2i", 0.2373, 0.3655, 0.3902], ["N", "2i", 0.2644, 0.884, 0.288], ["N", "2i", 0.2847, 0.8662, 0.9108], ["N", "2i", 0.2869, 0.3638, 0.9089], ["N", "2i", 0.3089, 0.8871, 0.7868], ["N", "2i", 0.3285, 0.9035, 0.6636], ["N", "2i", 0.4029, 0.8778, 0.3655], ["H", "2i", 0.0452, 0.8457, 0.5615], ["H", "2i", 0.2637, 0.2103, 0.7961], ["H", "2i", 0.3521, 0.5698, 0.86], ["H", "2i", 0.3707, 0.4238, 0.6312], ["H", "2i", 0.4077, 0.5887, 0.6164], ["H", "2i", 0.4528, 0.5795, 0.1607]]}}, "values": {"formation_energy_eV_per_atom": 0.216, "energy_above_hull_meV_per_atom": 370, "cohesive_energy_eV_per_atom": 4.46, "band_gap_eV": 1.31, "gap_is_direct": false, "least_direct_gap_eV": 1.34, "density_g_per_cm3": 2.07, "volume_Å3_per_atom": 9.91, "magnetic_order": "antiferromagnetic", "kind_of_order_is_decided_in_this_method": true, "net_moment_μB_per_formula_unit": 0.0, "covalent_groups_of_non_metals_per_formula_unit": {"C4H6N8": 1, "N3": 2}, "dimensions_of_bonding": 3, "is_polar": false, "nearest_neighbours_Å": {"C–H": 1.08, "N–N": 1.17, "C–N": 1.32, "Co–N": 2.08}, "neighbours": {"Co1 and Co2": "6 N at 2.08 to 2.13 Å [CoN₆ octahedron, angles 86 to 94°]", "C1 and C2": "1 H at 1.08 Å and 2 N at 1.32 to 1.33 Å (N–C–N 108°)", "C3 and C4": "2 H at 1.09 Å (109° apart), 1 N at 1.45 to 1.46 Å and 1 C at 1.52 Å (N–C–C 112 to 113°)", "N1, N4, N7 and N8": "2 N at 1.28 to 1.35 Å (107 to 110° apart)", "N2 and N11": "2 C at 1.33 to 1.46 Å and 1 N at 1.35 Å", "N3, N10, N13 and N14": "1 N at 1.17 to 1.18 Å and 1 Co at 2.08 to 2.13 Å (N–N–Co 121 to 139°)", "N5 and N6": "1 C at 1.32 Å, 1 N at 1.35 Å (C–N–N 106 to 107°) and 1 Co at 2.10 to 2.11 Å", "N9 and N12": "2 N at 1.17 to 1.18 Å (177 to 178° apart)", "H1, H2, H3, H4, H5 and H6": "1 C at 1.08 to 1.09 Å"}, "lowest_mixture_of_other_formulas": [{"formula": "C3H6N6", "space_group": "P2_1/c", "share_of_atoms": 0.6, "formation_energy_eV_per_atom": -0.23}, {"formula": "N2", "space_group": "P4_2/mnm", "share_of_atoms": 0.32, "formation_energy_eV_per_atom": -0.047, "structure_is_from": "the Materials Project"}, {"formula": "C", "share_of_atoms": 0.04}, {"formula": "Co", "share_of_atoms": 0.04}], "energy_above_that_mixture_meV_per_atom": 370}, "measured": ["The calculation began from the structure of COD 4305589 (doi:10.1021/ic800570a).", "Measured: volume 10.45 Å³/atom (293 K, diffraction)."], "notes_on_the_results": {"notes": ["DFT reaches this structure both by itself and after a learned potential has taken the relaxation's first steps. No distortion of lower symmetry was looked for, except any that an order of spins or orbitals brings, so the crystal may be unstable against one.", "Its volume ends 5% smaller than in the measured structure from which it began.", "The relaxed crystal is itself among the listed phases."]}, "run_times": {"relaxation_and_ground_state": ["The learned potential PET-OMat, first guess at the structure, which DFT may not use (50 atoms): 24 s on 4 vCPUs (Intel Xeon).", "r²SCAN+rVV10 single point, 21 runs: from 9 s (50 atoms, 18 k-points, light settings) to 90 s (100 atoms, 48 k-points, spin-polarised) on 16 vCPUs (AMD EPYC), summing to 8.8 min.", "r²SCAN+rVV10 relaxation, 4 runs (spin-polarised): from 40 s (50 atoms, 48 k-points, 2 steps) to 4.7 min (50 atoms, 45 k-points, 24 steps) on 16 vCPUs (AMD EPYC), summing to 7.9 min.", "r²SCAN+rVV10 single point with band energies, 2 runs (100 atoms, 48 k-points, spin-polarised): 1.9 min (bands at 30 k-points) and 2.6 min (bands at 36 k-points) on 16 vCPUs (AMD EPYC).", "Together these used 5.7 vCPU-hours."]}}